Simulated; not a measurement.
{"formula": "KTl2Rh3F12", "space_group": "R-3m", "property": "spin–orbit splittings at the band edges", "method": {"name": "r²SCAN with spin–orbit coupling", "program": "dft", "known_error": "In our tests on 11 semiconductors with no atom heavier than tellurium, r²SCAN's split-off energies were typically 5% under the measured ones (in Carrier and Wei, arXiv:cond-mat/0403409), while its gaps are usually too narrow, and its spin splittings have had only one test against measurement (Sakano et al., arXiv:1205.3005)."}, "notes": ["The bands, and so the gap, were made self-consistent with spin–orbit coupling, with no atom moved.", "The crystal has an inversion, which with time reversal keeps every level twofold, so no band's spins are split.", "The remaining notes are on the crystal's structure and ground state.", "In our tests on compounds of Rh, Ir, Pd, Pt or Au with oxygen or a halogen, the gap in r²SCAN was typically 30 to 50% narrower than HSE06's, which may itself be too wide."], "structure": {"cell": {"a": 7.364, "c": 18.226}, "sites": [["K", "3a", 0, 0, 0], ["Tl", "6c", 0, 0, 0.3716], ["Rh", "9d", 0.5, 0, 0.5], ["F", "18h", 0.1328, 0.8672, 0.1438], ["F", "18h", 0.1398, 0.8602, 0.7271]], "relaxed_in": "r²SCAN", "starting_structure": "a calculated one from the Alexandria database"}, "values": {"r²SCAN_gap_without_the_coupling_eV": 1.47, "r²SCAN_gap_with_the_coupling_eV": 1.38, "valence_top_at": "Γ", "conduction_bottom_at": "Γ", "valence_spin_splitting_meV": 0, "valence_spin_splitting_coefficient_α_eV_Å": 0, "conduction_spin_splitting_meV": 0, "conduction_spin_splitting_coefficient_α_eV_Å": 0}, "ground_state": {"method": "r²SCAN", "program": "dft", "energy_above_hull_meV_per_atom": 3, "magnetic_order": "none"}, "notes_on_the_results": {"notes": ["Without the coupling, the valence edge at Γ has three levels within 170 meV. With it, the second pair of levels there lies 194 meV lower than the first, and the third 261 meV lower. The closest fit to one threefold level has a split-off energy of 163 meV, with the reverse of the coupling's sign in p orbitals. That doesn't count as a value, since without the coupling another level lies 380 meV lower, and the coupling here may be strong enough to mingle the two.", "Without the coupling, the conduction edge isn't a threefold level that lies clear of the other bands, so it gets no split-off energy."]}, "run_times": {"this_property": ["r²SCAN+SOC single point with band energies (18 atoms, 3×3×3 k-mesh, with a search for the band edges over many further k-points): 5 s on 16 vCPUs (AMD EPYC)."]}}